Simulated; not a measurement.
{"film": "Rh", "face": "Rh(111)", "precursor": "Rh(acac)(cod)", "co_reactants": ["O2", "NH3"], "abbreviations": {"Hacac": "acetylacetone (enol), C5H8O2", "acac": "acetylacetonate, C5H7O2", "cod": "1,5-cyclooctadiene, C8H12"}, "about": "A calculated cycle of thermal atomic layer deposition (ALD), in growth on one face of the film itself, so it says nothing of nucleation on another material. Its values are calculated, and use a measurement only where they say so. The precursor and the process may never have been tried, and volatility wasn't calculated. * marks an adsorbed species, (g) a gas and (s) a solid. Formulas show which atoms are joined, and no multiple bonds.", "caveat": "In rev-vdW-DF2's tests of this slab with Cl, CO and an adatom, a finer k-mesh than the energies' moved an energy of adsorption by up to 0.01 eV (0.6%), a wider cell (where the site was the same) by 0.04 eV (2.1%), and more held layers by 0.06 eV (3.0%), where the percentages are of those energies' mean size. The clean slab has no moment in rev-vdW-DF2, but r²SCAN+rVV10 has a magnetic state that is 3 meV an atom lower, which isn't used.", "series": ["Thermal ALD on Rh(111) with O2 and then NH3, in which the metal's precursor changes", "Thermal ALD on Rh(111) from Rh(acac)(cod), in which the co-reactant changes", "Thermal ALD from Rh(acac)(cod) and O2 and then NH3, in which the film or its face changes"], "conditions": "Rh(acac)(cod) at 10 Pa for 2 s, then O2 at 100 Pa for 10 s, then NH3 at 100 Pa for 10 s, each followed by 5 s in vacuum.", "method": {"slab": "The slab was cut from the crystal at rev-vdW-DF2's lattice (a = 3.811 Å), and is 6.6 Å thick, with its lowest 50% of atoms held.", "dft": "Plane-wave PAW DFT in our DFT code. Each adsorbed fragment and each step was calculated alone on a slab about 11 to 14 Å wide. Learned potentials proposed poses and paths, and rev-vdW-DF2 gave the structures and the adsorbates' harmonic vibrations. r²SCAN+rVV10, optB88-vdW and RPBE are single points on those. optB88-vdW is close kin to rev-vdW-DF2, so their agreement shows little. RPBE has no dispersion, and can leave a molecule unbound on those structures, which acts as a false barrier to its landing, so its kinetics means little for bulky precursors.", "network": "The steps were listed by rule: the loss of each ligand, the scissions of small fragments, chosen transfers of H and of ligands, and the ways to volatile products. A step outside that list may be faster. A metal complex or silane that any of our cycles doses is taken only in the pose in which it lands, even where a step makes it on the face. Some have a form that is lower by 0.2 to about 2 eV, so such a step can be far too slow. A larger ligand breaks down only by the one or two routes that a rough search with the learned potential PET-MAD found easiest, and takes H in one order. That choice matters: for one Ru precursor, adding other cycles' carbon fragments cut the growth 7 to 600 times, and the precursor's own deposition thousands of times.", "rates": "Harmonic transition-state theory, on the adsorbates' own modes less a saddle's lowest, with those under 50 cm⁻¹ raised to that, and ideal gases with their full entropy. There's no tunnelling, and equivalent paths count once. Diffusion and a molecule's landing in its adsorbed state are assumed to have no barrier. An atom joins or leaves a solid, with no barrier, as a bare adatom. On a flat face a lone one usually lies well above the solid, so the last ligand may leave more easily at a real step or island. A metal atom can also do so with one of the face's O, as at a kink, and in a further run with one halogen. Either can give etching, which may or may not be real. Where DFT's layers of a compound film's own elements, or of Al or Zn, gather into islands, atoms also pass straight between those and the solids, which can speed etching as well as growth, though a step's values are a lone adatom's. Other atoms first have to leave theirs.", "simulation": "Our own mean-field rate equations, with 15 sites a nm² and nothing fitted to measurements, ran from the clean face for up to 100 cycles. Residues can go on building up for thousands, so even a growth that isn't marked as still changing may later fall, or stop. By-products never return, one with a metal, Si or B but no C or H leaves no faster than its vapour pressure in that functional allows (where it isn't also a reactant, and the calculated solids and 100 Pa of O2 can make it up; RPBE's is often many powers of ten above the others', and can give false etching), and the face keeps its structure. In a cycle, residues stay on top and block the face, and a solid that their chemical potentials favour is only noted. The precursor was also run by itself, on the steps that all its cycles on this face share, and once more with its metal's carbides, nitrides, oxides and phosphides free to grow and one atomic layer of the film within reach. Any carbon of its own can also become graphite, with no barrier, in a third such run, and in no other. In those three its own O, and its N except on a nitride, are crowded as its other fragments are. No other solid has a surface of its own, so the model can miss the growth of an oxide that ends a real window. The cycles ended sooner only where they repeated exactly, or were very slow to integrate. Any others are marked as still changing if their deposit varied by over 5% plus 0.005 atoms a nm² in the last 30, unless they swing. A swing's mean can depend on the time steps. Bare foreign adatoms that are under 1e-20 a site name no solid, unless the face also holds islands of them, or bare carbon chains.", "crowding": "A fragment's binding weakens as in DFT's layers of it, or of one with the same two or more atoms other than H, and steeply beyond the densest, which a small cell can make too sharp for a large ligand. Any other, and NH3, is raised by the layer's spreading pressure times its van der Waals footprint, and if it's volatile by at most its binding. Any attraction in DFT's layers is left out, unless single atoms gather into islands. A gas with a calculated vapour pressure counts as volatile above 1e-4 Pa, a sharp switch that can itself start or stop the growth. Only this cycle's own layers lend their curves, so another cycle on this face may crowd the same fragment differently. A molecule that may lie on top of the layer takes almost no room, so one that evaporates slowly can pile up past a layer. A metal complex's saddle is raised as its reactants are, and any other by the mean of its two sides. There are no hydrogen bonds between unlike species, so NH3 and H2O are hindered too much. In 5678 of our rev-vdW-DF2 calculations of a fragment or a saddle in a layer of another, made after this rule was chosen, the mean rise was 0.52 eV, and 0.80 eV by this rule, whose mean error was 0.50 eV (77% of the rises' mean size). 40% of those layers were of O, CO, Cl or F, and 75% on pure metals. A full layer can jam, since a step's products need their whole size in it, which can give a false lack of growth. Growth can be very sensitive to those sizes: making one residue 7% smaller cut one cycle's a hundredfold, and giving fragments that differ only in H their own sizes, in place of one, moved some onsets by over 200 K, in several functionals alike. The model also assumes that H crowds only H, that bare metal atoms crowd only each other, that a co-reactant's own O, N, halogen, Si, B, Al or Zn species crowd only each other (but for O beside a halide or oxide precursor), and that all the rest crowd each other. In DFT's layers those groups do crowd each other. The assumption stands in for a real layer's defects and for reactions on top of it, so the groups' amounts can add up to more than a real face holds. One further run has a single group. Where a layer was calculated in two cells, and its lone fragment binds more strongly in the wider one than in the narrower, that gain counts as part of the crowding here, also for the fragments that take its curve, and so isn't in the printed steps."}, "checks_against_measurements": ["This model missed our pass mark against published processes (70% of each outcome right, and temperatures within 50 K, better than guessing their median and 75% in order). So did an earlier version, whose cases guided its changes. It ran at its own doses, on flat faces, and is fitted to no case, but wasn't built blind to any. Growth counted, self-limited or not, at any temperature that the paper tried, unless one foreign solid stayed favoured. The figures are rev-vdW-DF2's. Its new cases are too few for a pass. Of 6 processes that grew the metal, it grew it in 3, but all of those are just old cases with one more dose. In 6 that grew an oxide or a nitride, it grew no metal, but nothing else either. For 7 precursors, its temperatures of decomposition were a mean 219 K from the published ones (42% of the absolute temperature; +162 K with its sign), or 120 K (23%; +40 K) if their carbon can become graphite, against 85 K for guessing their median. Many of the published ones are only upper bounds, and one is disputed. On the old cases, which are no test of the changes, it grew the metal in 19 of the 24 that did (RPBE in 4, and rev-vdW-DF2 in 2 if every adsorbate crowds every other), and wrongly in 3 of the 11 that didn't. It was off by 78 K (16%; +58 K) in 18 lowest reported temperatures of growth, against 47 K for guessing, and by 267 K (50%; +255 K) in 8 of decomposition, or 126 K (24%; +37 K) with graphite, against 86 K. Temperatures outside 50 to 650 °C count as those ends, and without graphite 9 of the 15 precursors didn't decompose below 650 °C. Most of the processes that grew the metal burn the ligands of Ru, Rh or Ir, and none confirms the model's growth from a chloride, or of a silicide or an aluminide.", "Against the tabulated enthalpies of 26 whole reactions of 12 precursors (halides, carbonyls and RuO₄), for each molecule of precursor, the mean absolute error was 1.57 eV (47% of the mean size) in rev-vdW-DF2, 1.59 (47%) in r²SCAN+rVV10, 1.94 (57%) in optB88-vdW and 1.76 (52%) in RPBE. Every one was too far uphill in every method, so the methods' spread doesn't show this error. VASP repeated three of them in all but RPBE, and was a further 0.05 to 0.36 eV uphill (2% to 13% of the error). In rev-vdW-DF2, 93 differences between them of over 0.3 eV (5.1 on average) were 15% off, and 95% had the right sign. So rev-vdW-DF2 missed our pass mark (0.5 eV and 15%). For 3 that burn two precursors' ligands, the mean absolute error was 5.53 eV (8.9% of the mean size) in rev-vdW-DF2, 4.46 (7.1%) in r²SCAN+rVV10, 5.67 (9.1%) in optB88-vdW and 4.88 (7.8%) in RPBE. So rev-vdW-DF2 missed our pass mark (the same).", "Against 15 barriers of small molecules on Ru, Rh, Ir and NiAl, derived from measurements (three are those of functionals that match molecular beams, one of them RPBE), the mean absolute error was 0.41 eV (46% of the mean size) in rev-vdW-DF2, 0.50 (55%) in r²SCAN+rVV10, 0.35 (39%) in optB88-vdW and 0.16 (18%) in RPBE. On average rev-vdW-DF2 put the 7 from the gas 0.56 eV (77%) too low, the 5 splittings on the surface 0.29 eV (31%) too low and the 3 recombinations 0.28 eV (22%) too high. In rev-vdW-DF2, 29 differences between them of over 0.2 eV (0.87 on average) were 58% off, and 86% had the right sign. So rev-vdW-DF2 missed our pass mark (0.2 eV and 25%, with differences under 50% off and 85% right in sign). RPBE met it. Trends between faces are barely tested. No measured case had a halogen, a precursor or a large ligand, or was on Mo or a silicide.", "Against 9 binding energies of H, O and small molecules on Ru, Rh and Ir, derived from measurements, the mean absolute error was 0.33 eV (29% of the mean size) in rev-vdW-DF2, 0.49 (43%) in r²SCAN+rVV10, 0.33 (29%) in optB88-vdW and 0.29 (25%) in RPBE. In rev-vdW-DF2, all of them were too strong. RPBE's error is mostly that of NH₃ and two alkanes, which it binds too weakly or not at all. In rev-vdW-DF2, 7 differences between them of over 0.2 eV (0.61 on average) were 25% off, and 100% had the right sign. So rev-vdW-DF2 missed our pass mark (0.2 eV and 25%, with differences under 50% off and 85% right in sign). Trends between faces are barely tested. No measured case had a halogen, a precursor or a large ligand, or was on Mo or a compound."], "this_network": {"fragments": 122, "steps": {"with a saddle": 215, "with an estimated top": 7, "left out for want of a value": 1}, "layers": 18, "left_out": ["CH2* + O* → CH* + OH*"]}, "how_steps_are_given": "Each functional's list is the reaction energy and the barrier (electronic, in eV), and log10 of the rate constant per second at 200, 300 and 400 °C. All are for the bare face, and count from reactants that lie apart, so crowding changes them. A rate is the constant times each reactant's coverage, and a landing's is for one site at its dose's pressure. The bonds and the prefactor are rev-vdW-DF2's, and the prefactor goes with the electronic barrier at 300 °C. The lists of fastest steps rank only scissions, chosen transfers and desorption, and not additions or most other reverse steps, which may be faster.", "cycle": {"simulation": "rev-vdW-DF2's at 300 °C", "outcome": "self-limited growth", "its last cycle's balance for each Rh atom, to two figures, without traces but with side reactions, which an endless supply of gas can make huge": "Rh(acac)(cod)(g) + 14 O2(g) → Rh(s) + 13 CO2(g) + 0.38 CO(g) + 5.2 H2(g) + 4.3 H2O(g)", "route": "One closed route along that cycle's net flows, for one unit of Rh. Others run beside it, so its net reaction needn't be the balance. On balance this route takes up no NH3.", "net": {"reaction": "Rh(acac)(cod)(g) + 53/4 O2(g) → Rh(s) + 13 CO2(g) + 7 H2(g) + 5/2 H2O(g)", "electronic energy, and free energy at 200, 300 and 400 °C with each gas at 1 bar, in eV": {"rev-vdW-DF2": [-52.03, -57.91, -58.92, -59.96], "r²SCAN+rVV10": [-50.76, -56.64, -57.65, -58.69], "optB88-vdW": [-52.2, -58.08, -59.09, -60.13], "RPBE": [-51.98, -57.86, -58.87, -59.91]}, "agreement": "The functionals agree on the sign at 300 °C, where they differ by up to 1.44 eV, or 2% of its mean size.", "by_other_methods": {"about": "Enthalpy at 298 K, partly from measurement. The gases and the solid's free atoms are in each method, in Gaussians, with rev-vdW-DF2's vibrations. The atoms condense by their elements' measured enthalpies of sublimation (CRC Handbook, 2000), and a compound forms from its elements in rev-vdW-DF2. It has no spin–orbit coupling, whose lowering of a heavy atom would put deposition further downhill. No rate or simulation uses it. Against the tabulated enthalpies of 12 reductions of gaseous halides and oxides by H₂, the mean absolute error was 0.46 eV (20% of the mean size) in ωB97M-V, 0.55 (23%) in ωB97M(2) and 0.35 (15%) in CCSD(T). So ωB97M-V missed our pass mark (0.5 eV and 15%). On the 26 reactions by which the slabs' methods were checked, the mean absolute error was 0.72 eV (21% of the mean size) in ωB97M-V, 0.85 (25%) in ωB97M(2) and 0.32 (9.4%) in CCSD(T). On the 3 that burn ligands, the mean absolute error was 1.68 eV (2.7% of the mean size) in ωB97M-V, 1.68 (2.7%) in ωB97M(2) and 0.32 (2.1%) in CCSD(T) (on the 1 that gave a value). No scored case had Rh or Ir.", "enthalpy_at_25_°C_eV": {"CCSD(T)": -56.0, "ωB97M-V": -55.2, "ωB97M(2)": -55.19}}}, "doses": [{"dose": "Rh(acac)(cod)", "sum": "Rh(acac)(cod)(g) + 2 O* → Rh(s) + 2 CCHCHC* + 2 CO2(g) + CCHC* + 7 H2(g)", "steps": [{"step": "Rh(acac)(cod)(g) → Rh(acac)(cod)*", "rev-vdW-DF2": [-2.69, 0.0, 3.7, 3.6, 3.6], "r²SCAN+rVV10": [-3.38, 0.0, 3.7, 3.6, 3.6], "optB88-vdW": [-2.74, 0.0, 3.7, 3.6, 3.6], "RPBE": [0.5, 0.5, -8.7, -7.8, -7.1]}, {"step": "Rh(acac)(cod)* → Rh(cod)* + acac*", "rev-vdW-DF2": [0.01, 0.35, 10.0, 10.7, 11.2], "r²SCAN+rVV10": [0.12, 0.48, 8.7, 9.6, 10.3], "optB88-vdW": [0.04, 0.36, 9.9, 10.6, 11.1], "RPBE": [-0.37, 0.08, 12.9, 13.1, 13.1], "bonds_at_the_saddle": "Rh–O 3.06 Å", "log10_prefactor": 13.8}, {"step": "Rh(cod)* → Rh(cyclo[CH2CH2CHCHCH2CHCHCH])* + H*", "rev-vdW-DF2": [0.12, 0.98, 3.3, 4.9, 6.0], "r²SCAN+rVV10": [0.09, 0.9, 4.1, 5.5, 6.6], "optB88-vdW": [0.18, 1.06, 2.4, 4.2, 5.4], "RPBE": [0.2, 1.36, -0.8, 1.5, 3.2], "bonds_at_the_saddle": "C–H 1.18 Å", "log10_prefactor": 13.5}, {"step": "Rh(cyclo[CH2CH2CHCHCH2CHCHCH])* → Rh* + cyclo[CH2CH2CHCHCH2CHCHCH]*", "note": "Its top is the highest of several saddles.", "rev-vdW-DF2": [0.19, 1.14, 1.4, 3.3, 4.5], "r²SCAN+rVV10": [-0.02, 1.01, 2.8, 4.4, 5.5], "optB88-vdW": [0.3, 1.21, 0.6, 2.6, 4.0], "RPBE": [1.02, 1.96, -7.3, -4.0, -1.6], "bonds_at_the_saddle": "Rh–C 2.02 Å", "log10_prefactor": 13.3}, {"step": "cyclo[CH2CH2CHCHCH2CHCHCH]* → cyclo[CH2CHCHCHCH2CHCHCH]* + H*", "rev-vdW-DF2": [-0.43, 0.4, 9.9, 10.5, 10.9], "r²SCAN+rVV10": [-0.5, 0.38, 10.1, 10.6, 11.0], "optB88-vdW": [-0.34, 0.5, 8.9, 9.6, 10.2], "RPBE": [-0.25, 0.55, 8.4, 9.2, 9.8], "bonds_at_the_saddle": "C–H 1.48 Å", "log10_prefactor": 14.0}, {"step": "cyclo[CH2CHCHCHCH2CHCHCH]* → cyclo[CCHCH2CHCHCHCH2CH]* + H*", "rev-vdW-DF2": [0.06, 0.55, 8.6, 9.4, 10.0], "r²SCAN+rVV10": [0.03, 0.55, 8.5, 9.3, 9.9], "optB88-vdW": [0.13, 0.62, 7.8, 8.7, 9.4], "RPBE": [0.11, 0.61, 7.9, 8.8, 9.5], "bonds_at_the_saddle": "C–H 1.62 Å", "log10_prefactor": 14.2}, {"step": "cyclo[CCHCH2CHCHCHCH2CH]* → cyclo[CCCH2CHCHCHCH2CH]* + H*", "rev-vdW-DF2": [-0.12, 0.45, 9.4, 10.1, 10.5], "r²SCAN+rVV10": [-0.14, 0.46, 9.3, 10.0, 10.4], "optB88-vdW": [-0.06, 0.51, 8.8, 9.5, 10.1], "RPBE": [-0.08, 0.5, 8.9, 9.6, 10.1], "bonds_at_the_saddle": "C–H 1.57 Å", "log10_prefactor": 14.0}, {"step": "cyclo[CCCH2CHCHCHCH2CH]* → cyclo[CCCH2CHCHCCH2CH]* + H*", "rev-vdW-DF2": [-0.08, 0.58, 8.2, 9.0, 9.6], "r²SCAN+rVV10": [-0.11, 0.59, 8.0, 8.9, 9.5], "optB88-vdW": [0.08, 0.73, 6.6, 7.7, 8.5], "RPBE": [0.13, 0.79, 6.0, 7.2, 8.1], "bonds_at_the_saddle": "C–H 1.52 Å", "log10_prefactor": 14.1}, {"step": "cyclo[CCCH2CHCHCCH2CH]* → cyclo[CCCH2CHCHCCHCH]* + H*", "rev-vdW-DF2": [-0.29, 0.53, 9.0, 9.7, 10.3], "r²SCAN+rVV10": [-0.36, 0.49, 9.4, 10.1, 10.6], "optB88-vdW": [-0.18, 0.66, 7.6, 8.6, 9.3], "RPBE": [-0.19, 0.64, 7.9, 8.8, 9.5], "bonds_at_the_saddle": "C–H 1.49 Å", "log10_prefactor": 14.4}, {"step": "cyclo[CCCH2CHCHCCHCH]* → cyclo[CCCHCHCCHCHCH]* + H*", "rev-vdW-DF2": [-0.32, 0.69, 7.0, 8.1, 8.8], "r²SCAN+rVV10": [-0.42, 0.64, 7.4, 8.4, 9.2], "optB88-vdW": [-0.28, 0.76, 6.1, 7.4, 8.3], "RPBE": [-0.28, 0.75, 6.2, 7.5, 8.3], "bonds_at_the_saddle": "C–H 1.48 Å", "log10_prefactor": 14.1}, {"step": "cyclo[CCCHCHCCHCHCH]* → CCHCHCHCCHCHC*", "rev-vdW-DF2": [-0.56, 0.98, 3.1, 4.8, 6.1], "r²SCAN+rVV10": [-0.74, 0.96, 3.2, 4.9, 6.2], "optB88-vdW": [-0.52, 1.02, 2.5, 4.4, 5.7], "RPBE": [-0.53, 1.0, 2.8, 4.6, 5.9], "bonds_at_the_saddle": "C–C 1.95 Å", "log10_prefactor": 13.4}, {"step": "acac* → CH3C(O)CHC(CH2)O* + H*", "rev-vdW-DF2": [-0.29, 0.39, 10.5, 11.1, 11.4], "r²SCAN+rVV10": [-0.41, 0.32, 11.2, 11.6, 11.9], "optB88-vdW": [-0.25, 0.46, 9.8, 10.4, 10.9], "RPBE": [-0.26, 0.43, 10.1, 10.7, 11.2], "bonds_at_the_saddle": "C–H 1.42 Å", "log10_prefactor": 14.5}, {"step": "CH3C(O)CHC(CH2)O* → CH2C(O)CHC(CH2)O* + H*", "rev-vdW-DF2": [-0.4, 0.26, 10.7, 10.9, 11.1], "r²SCAN+rVV10": [-0.52, 0.2, 11.3, 11.4, 11.6], "optB88-vdW": [-0.29, 0.39, 9.3, 9.8, 10.2], "RPBE": [-0.12, 0.52, 7.9, 8.7, 9.2], "bonds_at_the_saddle": "C–H 1.44 Å", "log10_prefactor": 13.2}, {"step": "CH2C(O)CHC(CH2)O* → CH2C(O)CHC(CH)O* + H*", "rev-vdW-DF2": [0.54, 1.13, 3.2, 5.1, 6.4], "r²SCAN+rVV10": [0.63, 1.24, 2.0, 4.1, 5.5], "optB88-vdW": [0.62, 1.2, 2.4, 4.4, 5.8], "RPBE": [0.38, 0.99, 4.7, 6.3, 7.4], "bonds_at_the_saddle": "C–H 1.58 Å", "log10_prefactor": 15.0}, {"step": "CH2C(O)CHC(CH)O* → CH2C(O)CHCO* + CH*", "rev-vdW-DF2": [-0.68, 0.52, 7.8, 8.7, 9.4], "r²SCAN+rVV10": [-0.86, 0.52, 7.8, 8.7, 9.4], "optB88-vdW": [-0.59, 0.6, 7.0, 8.1, 8.8], "RPBE": [-0.45, 0.65, 6.4, 7.6, 8.4], "bonds_at_the_saddle": "C–C 1.82 Å", "log10_prefactor": 13.3}, {"step": "CCHCHCHCCHCHC* → CHCHCHC* + CCHCHC*", "rev-vdW-DF2": [0.26, 1.37, -0.4, 2.1, 3.9], "r²SCAN+rVV10": [0.2, 1.45, -1.3, 1.3, 3.2], "optB88-vdW": [0.35, 1.34, -0.1, 2.3, 4.1], "RPBE": [0.24, 1.23, 1.1, 3.3, 4.9], "bonds_at_the_saddle": "C–C 1.98 Å", "log10_prefactor": 14.1}, {"step": "CH2C(O)CHCO* → CH2C(CH)O* + CO*", "rev-vdW-DF2": [-0.26, 0.82, 5.4, 6.9, 7.9], "r²SCAN+rVV10": [-0.28, 0.91, 4.4, 6.1, 7.3], "optB88-vdW": [-0.23, 0.81, 5.5, 7.0, 8.0], "RPBE": [-0.44, 0.6, 7.7, 8.8, 9.6], "bonds_at_the_saddle": "C–C 1.83 Å", "log10_prefactor": 14.1}, {"step": "CH2C(CH)O* → CH2C(C)O* + H*", "rev-vdW-DF2": [-0.1, 0.45, 10.3, 10.9, 11.4], "r²SCAN+rVV10": [-0.17, 0.56, 9.1, 10.0, 10.6], "optB88-vdW": [-0.02, 0.47, 10.1, 10.8, 11.3], "RPBE": [-0.04, 0.23, 12.6, 12.9, 13.1], "bonds_at_the_saddle": "C–H 1.55 Å", "log10_prefactor": 14.9}, {"step": "CH2C(C)O* → CH2CO* + C*", "rev-vdW-DF2": [-0.29, 0.55, 8.4, 9.3, 10.0], "r²SCAN+rVV10": [-0.39, 0.65, 7.3, 8.5, 9.3], "optB88-vdW": [-0.27, 0.54, 8.5, 9.4, 10.1], "RPBE": [-0.27, 0.39, 10.1, 10.8, 11.2], "bonds_at_the_saddle": "C–C 1.99 Å", "log10_prefactor": 14.2}, {"step": "CHCHCHC* → CCHCHC* + H*", "rev-vdW-DF2": [-0.25, 0.33, 10.8, 11.2, 11.5], "r²SCAN+rVV10": [-0.31, 0.3, 11.0, 11.4, 11.7], "optB88-vdW": [-0.21, 0.38, 10.2, 10.7, 11.1], "RPBE": [-0.23, 0.36, 10.4, 10.9, 11.3], "bonds_at_the_saddle": "C–H 1.57 Å", "log10_prefactor": 14.1}, {"step": "CH2CO* → CHCO* + H*", "rev-vdW-DF2": [-0.17, 0.5, 9.6, 10.3, 10.8], "r²SCAN+rVV10": [-0.14, 0.56, 8.9, 9.7, 10.3], "optB88-vdW": [-0.12, 0.55, 9.0, 9.8, 10.4], "RPBE": [-0.26, 0.4, 10.6, 11.2, 11.6], "bonds_at_the_saddle": "C–H 1.54 Å", "log10_prefactor": 14.7}, {"step": "CHCO* → CO* + CH*", "rev-vdW-DF2": [-1.19, 0.24, 11.0, 11.4, 11.7], "r²SCAN+rVV10": [-1.33, 0.2, 11.4, 11.8, 12.0], "optB88-vdW": [-1.13, 0.32, 10.1, 10.7, 11.0], "RPBE": [-1.11, 0.31, 10.2, 10.8, 11.1], "bonds_at_the_saddle": "C–C 1.59 Å", "log10_prefactor": 13.5}, {"step": "CO* + O* → CO2*", "times": "2", "rev-vdW-DF2": [0.95, 1.43, -2.1, 0.6, 2.5], "r²SCAN+rVV10": [1.12, 1.54, -3.2, -0.3, 1.7], "optB88-vdW": [0.86, 1.39, -1.6, 1.0, 2.9], "RPBE": [0.38, 1.36, -1.2, 1.3, 3.1], "bonds_at_the_saddle": "O–C 1.78 Å", "log10_prefactor": 13.2}, {"step": "CO2* → CO2(g)", "times": "2", "rev-vdW-DF2": [0.17, 0.17, 12.3, 12.4, 12.5], "r²SCAN+rVV10": [0.27, 0.27, 11.3, 11.6, 11.8], "optB88-vdW": [0.23, 0.23, 11.7, 11.9, 12.1], "RPBE": [-0.11, 0.0, 13.0, 13.1, 13.1], "log10_prefactor": 14.0}, {"step": "2 CH* → C2H2*", "rev-vdW-DF2": [0.46, 1.14, 0.6, 2.8, 4.3], "r²SCAN+rVV10": [0.57, 1.21, -0.1, 2.1, 3.7], "optB88-vdW": [0.4, 1.13, 0.7, 2.9, 4.4], "RPBE": [0.4, 1.13, 0.8, 2.9, 4.4], "bonds_at_the_saddle": "C–C 2.31 Å", "log10_prefactor": 12.8}, {"step": "C2H2* → CHC* + H*", "rev-vdW-DF2": [0.27, 0.97, 4.6, 6.2, 7.3], "r²SCAN+rVV10": [0.17, 0.93, 5.1, 6.6, 7.7], "optB88-vdW": [0.4, 1.09, 3.3, 5.1, 6.4], "RPBE": [0.39, 1.09, 3.3, 5.1, 6.4], "bonds_at_the_saddle": "C–H 1.61 Å", "log10_prefactor": 14.7}, {"step": "CHC* + C* → CCHC*", "rev-vdW-DF2": [0.02, 1.15, 0.9, 3.1, 4.6], "r²SCAN+rVV10": [0.18, 1.31, -0.7, 1.7, 3.4], "optB88-vdW": [-0.04, 1.09, 1.6, 3.6, 5.0], "RPBE": [-0.07, 1.11, 1.4, 3.4, 4.9], "bonds_at_the_saddle": "C–C 2.15 Å", "log10_prefactor": 13.2}, {"step": "2 H* → H2*, with no saddle by assumption", "times": "7", "note": "Many starts of H2* fell apart as they relaxed on the learned potential PET-MAD, so the simulation lets it split and rejoin with no saddle, beside any path that has one. DFT didn't test that.", "reaction_energy_eV": {"rev-vdW-DF2": 0.57, "r²SCAN+rVV10": 0.62, "optB88-vdW": 0.53, "RPBE": 0.53}}, {"step": "H2* → H2(g)", "times": "7", "rev-vdW-DF2": [0.47, 0.47, 9.4, 10.2, 10.7], "r²SCAN+rVV10": [0.65, 0.65, 7.4, 8.6, 9.3], "optB88-vdW": [0.39, 0.39, 10.3, 10.9, 11.3], "RPBE": [0.22, 0.22, 12.0, 12.3, 12.6], "log10_prefactor": 14.3}, {"step": "Rh* → Rh(s)", "reaction_energy_eV": {"rev-vdW-DF2": -1.55, "r²SCAN+rVV10": -1.62, "optB88-vdW": -1.47, "RPBE": -1.36}}]}, {"dose": "O2", "sum": "2 CCHCHC* + CCHC* + 53/4 O2(g) → 11 CO2(g) + 5/2 H2O(g) + 2 O*", "steps": [{"step": "O2(g) → O2*", "times": "53/4", "rev-vdW-DF2": [-1.7, 0.0, 5.2, 5.1, 5.1], "r²SCAN+rVV10": [-1.71, 0.0, 5.2, 5.1, 5.1], "optB88-vdW": [-1.73, 0.0, 5.2, 5.1, 5.1], "RPBE": [-0.92, 0.0, 5.2, 5.1, 5.1]}, {"step": "O2* → 2 O*", "times": "53/4", "rev-vdW-DF2": [-2.72, 0.09, 12.3, 12.4, 12.5], "r²SCAN+rVV10": [-2.93, 0.15, 11.6, 11.9, 12.0], "optB88-vdW": [-2.72, 0.08, 12.4, 12.5, 12.6], "RPBE": [-2.58, 0.11, 12.0, 12.2, 12.3], "bonds_at_the_saddle": "O–O 1.65 Å", "log10_prefactor": 13.2}, {"step": "CCHCHC* + O* → CCHCHCO*", "times": "2", "rev-vdW-DF2": [0.0, 1.73, -4.7, -1.5, 0.8], "r²SCAN+rVV10": [0.07, 1.94, -6.9, -3.3, -0.8], "optB88-vdW": [-0.02, 1.65, -3.8, -0.8, 1.4], "RPBE": [-0.1, 1.61, -3.4, -0.4, 1.7], "bonds_at_the_saddle": "C–O 1.89 Å", "log10_prefactor": 13.8}, {"step": "CCHCHCO* → CHCHC* + CO*", "times": "2", "rev-vdW-DF2": [-0.43, 0.87, 4.9, 6.5, 7.6], "r²SCAN+rVV10": [-0.47, 0.92, 4.3, 6.0, 7.2], "optB88-vdW": [-0.42, 0.87, 4.9, 6.5, 7.6], "RPBE": [-0.56, 0.68, 6.9, 8.1, 9.0], "bonds_at_the_saddle": "C–C 1.80 Å", "log10_prefactor": 14.1}, {"step": "CHCHC* → CCHC* + H*", "times": "2", "rev-vdW-DF2": [0.23, 0.75, 6.4, 7.6, 8.4], "r²SCAN+rVV10": [0.19, 0.75, 6.4, 7.6, 8.4], "optB88-vdW": [0.32, 0.84, 5.5, 6.8, 7.8], "RPBE": [0.29, 0.81, 5.8, 7.1, 8.0], "bonds_at_the_saddle": "C–H 1.63 Å", "log10_prefactor": 14.2}, {"step": "CCHC* → CHC* + C*", "times": "3", "rev-vdW-DF2": [-0.02, 1.13, 2.1, 4.2, 5.6], "r²SCAN+rVV10": [-0.18, 1.13, 2.2, 4.2, 5.6], "optB88-vdW": [0.04, 1.13, 2.2, 4.2, 5.6], "RPBE": [0.07, 1.18, 1.6, 3.7, 5.2], "bonds_at_the_saddle": "C–C 2.15 Å", "log10_prefactor": 14.1}, {"step": "CHC* → CH* + C*", "times": "3", "rev-vdW-DF2": [-0.45, 0.87, 3.6, 5.2, 6.3], "r²SCAN+rVV10": [-0.57, 0.85, 3.9, 5.4, 6.5], "optB88-vdW": [-0.45, 0.86, 3.7, 5.2, 6.3], "RPBE": [-0.42, 0.87, 3.6, 5.1, 6.3], "bonds_at_the_saddle": "C–C 2.29 Å", "log10_prefactor": 12.8}, {"step": "CH* + O* → HCO*", "times": "3", "rev-vdW-DF2": [0.4, 1.68, -4.6, -1.5, 0.7], "r²SCAN+rVV10": [0.52, 1.84, -6.3, -2.9, -0.4], "optB88-vdW": [0.36, 1.69, -4.6, -1.5, 0.7], "RPBE": [0.28, 1.66, -4.4, -1.3, 0.9], "bonds_at_the_saddle": "C–O 1.81 Å", "log10_prefactor": 13.3}, {"step": "HCO* → CO* + H*", "times": "3", "rev-vdW-DF2": [-1.08, 0.34, 10.3, 10.8, 11.2], "r²SCAN+rVV10": [-1.15, 0.31, 10.7, 11.2, 11.5], "optB88-vdW": [-1.01, 0.39, 9.8, 10.4, 10.9], "RPBE": [-1.15, 0.35, 10.2, 10.8, 11.2], "bonds_at_the_saddle": "C–H 1.19 Å", "log10_prefactor": 13.9}, {"step": "C* + O* → CO*", "times": "6", "rev-vdW-DF2": [-0.96, 1.84, -6.1, -2.7, -0.3], "r²SCAN+rVV10": [-0.79, 2.03, -8.2, -4.4, -1.8], "optB88-vdW": [-1.0, 1.84, -6.1, -2.7, -0.3], "RPBE": [-1.24, 1.8, -5.7, -2.4, 0.0], "bonds_at_the_saddle": "C–O 1.86 Å", "log10_prefactor": 13.5}, {"step": "CO* + O* → CO2*", "times": "11", "values": "as above"}, {"step": "CO2* → CO2(g)", "times": "11", "values": "as above"}, {"step": "H* + O* → OH*", "times": "5", "rev-vdW-DF2": [0.29, 1.29, 0.6, 2.9, 4.5], "r²SCAN+rVV10": [0.29, 1.4, -0.6, 1.9, 3.7], "optB88-vdW": [0.25, 1.3, 0.4, 2.8, 4.4], "RPBE": [0.3, 1.27, 0.8, 3.1, 4.7], "bonds_at_the_saddle": "O–H 1.36 Å", "log10_prefactor": 14.2}, {"step": "2 OH* → H2O* + O*", "times": "5/2", "rev-vdW-DF2": [-0.26, 0.11, 12.1, 12.2, 12.2], "r²SCAN+rVV10": [-0.11, 0.26, 10.5, 10.9, 11.1], "optB88-vdW": [-0.26, 0.11, 12.1, 12.2, 12.2], "RPBE": [-0.53, 0.0, 13.0, 13.1, 13.1], "bonds_at_the_saddle": "O–H 1.32 Å, H–O 1.14 Å", "log10_prefactor": 13.2}, {"step": "H2O* → H2O(g)", "times": "5/2", "rev-vdW-DF2": [0.5, 0.5, 10.1, 10.8, 11.3], "r²SCAN+rVV10": [0.64, 0.64, 8.6, 9.6, 10.2], "optB88-vdW": [0.51, 0.51, 10.0, 10.7, 11.2], "RPBE": [0.08, 0.08, 13.0, 13.1, 13.1], "log10_prefactor": 15.2}]}]}, "competing_reactions": {"fastest_steps_of_each_reactant_and_ligand": {"Rh(acac)(cod)*": [{"step": "Rh(acac)(cod)* → Rh(cod)* + acac*", "values": "as above"}, {"step": "Rh(acac)(cod)* → Rh(CH3C(O)CHC(CH2)O)(cod)* + H*", "rev-vdW-DF2": [-0.3, 0.44, 9.5, 10.1, 10.5], "r²SCAN+rVV10": [-0.43, 0.38, 10.1, 10.6, 11.0], "optB88-vdW": [-0.22, 0.55, 8.4, 9.2, 9.8], "RPBE": [-0.17, 0.55, 8.3, 9.1, 9.7], "bonds_at_the_saddle": "C–H 1.40 Å", "log10_prefactor": 14.0}, {"step": "Rh(acac)(cod)* → Rh(cyclo[CH2CH2CHCHCH2CHCHCH])(acac)* + H*", "rev-vdW-DF2": [-0.28, 0.74, 6.5, 7.6, 8.4], "r²SCAN+rVV10": [-0.43, 0.71, 6.8, 7.8, 8.6], "optB88-vdW": [-0.13, 0.89, 4.9, 6.2, 7.2], "RPBE": [0.23, 1.06, 3.1, 4.8, 6.0], "bonds_at_the_saddle": "C–H 1.54 Å", "log10_prefactor": 14.1}, {"step": "Rh(acac)(cod)* → Rh(acac)(cod)(g)", "rev-vdW-DF2": [2.69, 2.69, -8.6, -3.6, -0.1], "r²SCAN+rVV10": [3.38, 3.38, -16.0, -9.6, -5.2], "optB88-vdW": [2.74, 2.74, -9.2, -4.1, -0.5], "RPBE": [-0.5, 0.0, 13.0, 13.1, 13.1], "log10_prefactor": 20.0}], "O2*": [{"step": "O2* → 2 O*", "values": "as above"}, {"step": "O2* → O2(g)", "rev-vdW-DF2": [1.7, 1.7, -1.0, 2.1, 4.2], "r²SCAN+rVV10": [1.71, 1.71, -1.1, 2.0, 4.1], "optB88-vdW": [1.73, 1.73, -1.3, 1.8, 3.9], "RPBE": [0.92, 0.92, 7.3, 8.9, 10.0], "log10_prefactor": 17.0}], "NH3*": [{"step": "NH3* → NH3(g)", "rev-vdW-DF2": [1.14, 1.14, 4.3, 6.2, 7.5], "r²SCAN+rVV10": [1.26, 1.26, 3.0, 5.1, 6.5], "optB88-vdW": [1.13, 1.13, 4.4, 6.2, 7.5], "RPBE": [0.59, 0.59, 10.1, 11.0, 11.6], "log10_prefactor": 16.2}, {"step": "acac* + NH3* → Hacac* + NH2*", "rev-vdW-DF2": [0.24, 0.91, 2.9, 4.5, 5.6], "r²SCAN+rVV10": [0.23, 0.92, 2.8, 4.3, 5.5], "optB88-vdW": [0.29, 0.9, 3.0, 4.6, 5.7], "RPBE": [0.36, 0.97, 2.2, 3.9, 5.1], "bonds_at_the_saddle": "N–H 1.76 Å, O–H 1.02 Å", "log10_prefactor": 12.5}, {"step": "NH3* + O* → NH2* + OH*", "rev-vdW-DF2": [0.42, 1.04, 2.2, 4.0, 5.2], "r²SCAN+rVV10": [0.34, 1.04, 2.1, 3.9, 5.2], "optB88-vdW": [0.44, 1.03, 2.2, 4.0, 5.3], "RPBE": [0.59, 1.06, 1.9, 3.7, 5.0], "bonds_at_the_saddle": "N–H 2.11 Å, H–O 0.99 Å", "log10_prefactor": 13.1}, {"step": "NH3* → NH2* + H*", "rev-vdW-DF2": [0.13, 1.37, -0.7, 1.6, 3.2], "r²SCAN+rVV10": [0.05, 1.38, -0.8, 1.5, 3.1], "optB88-vdW": [0.19, 1.42, -1.3, 1.1, 2.7], "RPBE": [0.29, 1.52, -2.3, 0.2, 2.0], "bonds_at_the_saddle": "N–H 1.43 Å", "log10_prefactor": 13.6}], "acac*": [{"step": "acac* → CH3C(O)CHC(CH2)O* + H*", "values": "as above"}, {"step": "acac* + O* → CH3C(O)CHC(CH2)O* + OH*", "rev-vdW-DF2": [0.0, 1.11, 3.2, 5.0, 6.3], "r²SCAN+rVV10": [-0.12, 1.1, 3.3, 5.1, 6.4], "optB88-vdW": [0.01, 1.17, 2.5, 4.4, 5.8], "RPBE": [0.04, 1.17, 2.6, 4.5, 5.9], "bonds_at_the_saddle": "C–H 1.43 Å, H–O 1.35 Å", "log10_prefactor": 14.8}, {"step": "acac* + NH3* → Hacac* + NH2*", "values": "as above"}], "cod*": [{"step": "cod* → cyclo[CH2CH2CHCHCH2CHCHCH]* + H*", "rev-vdW-DF2": [-0.63, 0.23, 11.5, 11.7, 11.9], "r²SCAN+rVV10": [-0.7, 0.22, 11.5, 11.7, 11.9], "optB88-vdW": [-0.54, 0.31, 10.6, 11.0, 11.3], "RPBE": [-0.46, 0.35, 10.1, 10.6, 11.0], "bonds_at_the_saddle": "C–H 1.33 Å", "log10_prefactor": 13.7}, {"step": "cod* + O* → cyclo[CH2CH2CHCHCH2CHCHCH]* + OH*", "rev-vdW-DF2": [-0.34, 1.02, 3.6, 5.3, 6.5], "r²SCAN+rVV10": [-0.41, 1.09, 2.9, 4.7, 6.0], "optB88-vdW": [-0.29, 1.12, 2.6, 4.4, 5.8], "RPBE": [-0.16, 1.18, 1.9, 3.9, 5.3], "bonds_at_the_saddle": "C–H 1.42 Å, H–O 1.44 Å", "log10_prefactor": 14.3}, {"step": "cod* → cod(g)", "rev-vdW-DF2": [2.06, 2.06, -3.5, 0.4, 3.1], "r²SCAN+rVV10": [2.57, 2.57, -9.0, -4.1, -0.8], "optB88-vdW": [1.95, 1.95, -2.3, 1.3, 3.9], "RPBE": [-0.06, 0.0, 13.0, 13.1, 13.1], "log10_prefactor": 18.5}]}, "the_precursor_alone": {"about": "One dose and purge of the precursor on the clean face at 400 °C, in rev-vdW-DF2's simulation.", "gases_given_off_less_taken_up_per_nm2": {"H2(g)": 11, "CO(g)": 3.3, "Rh(acac)(cod)(g)": -1.7}, "left_on_each_nm2": {"CCHCHC*": 2.9, "CCHCHCHC*": 1.4}, "one_of_its_routes": "Rh(acac)(cod)(g) → Rh(s) + CCHCHCHC* + 3/2 CCHCHC* + 2 CO(g) + 13/2 H2(g)", "steps": [{"step": "Rh(acac)(cod)(g) → Rh(acac)(cod)*", "values": "as above"}, {"step": "Rh(acac)(cod)* → Rh(cod)* + acac*", "values": "as above"}, {"step": "Rh(cod)* → Rh(cyclo[CH2CH2CHCHCH2CHCHCH])* + H*", "values": "as above"}, {"step": "Rh(cyclo[CH2CH2CHCHCH2CHCHCH])* → Rh* + cyclo[CH2CH2CHCHCH2CHCHCH]*", "values": "as above"}, {"step": "cyclo[CH2CH2CHCHCH2CHCHCH]* → cyclo[CH2CHCHCHCH2CHCHCH]* + H*", "values": "as above"}, {"step": "cyclo[CH2CHCHCHCH2CHCHCH]* → cyclo[CCHCH2CHCHCHCH2CH]* + H*", "values": "as above"}, {"step": "cyclo[CCHCH2CHCHCHCH2CH]* → cyclo[CCCH2CHCHCHCH2CH]* + H*", "values": "as above"}, {"step": "cyclo[CCCH2CHCHCHCH2CH]* → cyclo[CCCH2CHCHCCH2CH]* + H*", "values": "as above"}, {"step": "cyclo[CCCH2CHCHCCH2CH]* → cyclo[CCCH2CHCHCCHCH]* + H*", "values": "as above"}, {"step": "cyclo[CCCH2CHCHCCHCH]* → cyclo[CCCHCHCCHCHCH]* + H*", "values": "as above"}, {"step": "cyclo[CCCHCHCCHCHCH]* → CCHCHCHCCHCHC*", "values": "as above"}, {"step": "acac* → CH3C(O)CHC(CH2)O* + H*", "values": "as above"}, {"step": "CH3C(O)CHC(CH2)O* → CH2C(O)CHC(CH2)O* + H*", "values": "as above"}, {"step": "CH2C(O)CHC(CH2)O* → CH2C(O)CHC(CH)O* + H*", "values": "as above"}, {"step": "CH2C(O)CHC(CH)O* → CH2C(O)CHCO* + CH*", "values": "as above"}, {"step": "CCHCHCHCCHCHC* → CCHCHCHC* + CHCHC*", "rev-vdW-DF2": [0.22, 1.32, 0.3, 2.7, 4.4], "r²SCAN+rVV10": [0.16, 1.37, -0.3, 2.2, 4.0], "optB88-vdW": [0.2, 1.28, 0.7, 3.0, 4.7], "RPBE": [0.06, 1.23, 1.3, 3.5, 5.1], "bonds_at_the_saddle": "C–C 2.01 Å", "log10_prefactor": 14.3}, {"step": "CH2C(O)CHCO* → CH2C(CH)O* + CO*", "values": "as above"}, {"step": "CH2C(CH)O* → CH2C(C)O* + H*", "values": "as above"}, {"step": "CH2C(C)O* → CH2CO* + C*", "values": "as above"}, {"step": "CH2CO* → CHCO* + H*", "values": "as above"}, {"step": "CHCO* → CO* + CH*", "values": "as above"}, {"step": "CO* → CO(g)", "times": "2", "rev-vdW-DF2": [2.1, 2.1, -5.7, -1.9, 0.7], "r²SCAN+rVV10": [2.3, 2.3, -7.8, -3.7, -0.8], "optB88-vdW": [2.0, 2.0, -4.6, -1.0, 1.5], "RPBE": [1.58, 1.58, -0.2, 2.7, 4.6], "log10_prefactor": 16.6}, {"step": "2 CH* → C2H2*", "times": "1/2", "values": "as above"}, {"step": "C2H2* → CHC* + H*", "times": "1/2", "values": "as above"}, {"step": "CHC* + CH* → CHCHC*", "times": "1/2", "rev-vdW-DF2": [0.07, 1.21, 0.1, 2.3, 3.9], "r²SCAN+rVV10": [0.16, 1.35, -1.4, 1.2, 2.9], "optB88-vdW": [0.0, 1.17, 0.5, 2.7, 4.2], "RPBE": [0.01, 1.19, 0.3, 2.5, 4.1], "bonds_at_the_saddle": "C–C 2.00 Å", "log10_prefactor": 13.0}, {"step": "CHCHC* + CH* → CHCHCHC*", "times": "1/2", "rev-vdW-DF2": [0.0, 0.92, 3.0, 4.7, 5.9], "r²SCAN+rVV10": [0.09, 1.05, 1.6, 3.6, 5.0], "optB88-vdW": [0.0, 0.94, 2.7, 4.5, 5.7], "RPBE": [0.01, 0.95, 2.7, 4.5, 5.7], "bonds_at_the_saddle": "C–C 1.94 Å", "log10_prefactor": 12.8}, {"step": "CHCHCHC* → CCHCHC* + H*", "times": "1/2", "values": "as above"}, {"step": "CHCHC* + C* → CCHCHC*", "rev-vdW-DF2": [-0.54, 0.99, 2.3, 4.2, 5.5], "r²SCAN+rVV10": [-0.39, 1.15, 0.7, 2.8, 4.3], "optB88-vdW": [-0.56, 1.0, 2.2, 4.1, 5.4], "RPBE": [-0.59, 0.99, 2.4, 4.2, 5.5], "bonds_at_the_saddle": "C–C 2.08 Å", "log10_prefactor": 12.9}, {"step": "2 H* → H2*, with no saddle by assumption", "times": "13/2", "values": "as above"}, {"step": "H2* → H2(g)", "times": "13/2", "values": "as above"}, {"step": "Rh* → Rh(s)", "values": "as above"}]}, "by_thermodynamics": {"about": "Each reactant's most favourable overall reaction by itself or with the film, whatever its rate, among the calculated solids and this network's gases, by rev-vdW-DF2's free energy at 300 °C.", "Rh(acac)(cod)": {"reaction": "Rh(acac)(cod)(g) → Rh(s) + 29/4 C(s) + CO2(g) + 19/4 CH4(g)", "electronic energy, and free energy at 200, 300 and 400 °C with each gas at 1 bar, in eV": {"rev-vdW-DF2": [-4.42, -7.87, -8.51, -9.13], "r²SCAN+rVV10": [-4.42, -7.87, -8.51, -9.14], "optB88-vdW": [-4.48, -7.93, -8.57, -9.19], "RPBE": [-4.36, -7.81, -8.45, -9.07]}, "agreement": "The functionals agree on the sign at 300 °C, where they differ by up to 0.12 eV, or 1% of its mean size."}, "O2": {"reaction": "Rh(s) + O2(g) → RhO2(s)", "electronic energy, and free energy at 200, 300 and 400 °C with each gas at 1 bar, in eV": {"rev-vdW-DF2": [-2.83, -1.84, -1.65, -1.45], "r²SCAN+rVV10": [-3.03, -2.04, -1.85, -1.66], "optB88-vdW": [-3.05, -2.07, -1.87, -1.68], "RPBE": [-1.83, -0.85, -0.65, -0.46]}, "agreement": "The functionals agree on the sign at 300 °C, where they differ by up to 1.22 eV, or 81% of its mean size."}, "NH3": {"reaction": "NH3(g) → 3/2 H2(g) + 1/2 N2(g)", "electronic energy, and free energy at 200, 300 and 400 °C with each gas at 1 bar, in eV": {"rev-vdW-DF2": [0.84, -0.01, -0.12, -0.24], "r²SCAN+rVV10": [0.99, 0.14, 0.03, -0.09], "optB88-vdW": [0.77, -0.08, -0.19, -0.31], "RPBE": [0.8, -0.05, -0.16, -0.28]}, "agreement": "The functionals disagree on the sign at 300 °C, where they differ by up to 0.22 eV, or 176% of its mean size."}}, "decomposition_in_the_gas": {"method": "Single points in Gaussian bases in our DFT code, on PBE0-D3(BJ) structures, for the single steps that a search with the learned potential OrbMol-v2 found likeliest. Saddles have transition-state theory's rates, and bonds that break without one a ceiling, from rejoining at every collision. The rates are for 10 Pa of the vapour in 100 Pa of N2, and are forward ones alone, so less is lost where the products rejoin. Surfaces, chains and routes of several steps aren't counted, and can be far faster. Against 5 measured rates of silanes' and aluminium alkyls' eliminations at high pressure, the rates were off by a mean factor of 18.1 in ωB97M-V, 19.8 in PBE0-D3(BJ) and 86.0 in r²SCAN-D4. As free-energy barriers, in ωB97M-V, 8 differences between them of over 0.2 eV (0.68 on average) were 29% off, and 100% had the right sign. So ωB97M-V missed our pass mark (tenfold, with differences under 50% off and 85% right in sign). No transition metal's rate was checked, nor the slowing at low pressure. These rates aren't in the simulation.", "Rh(acac)(cod)": {"fastest_at_400_°C": "Rh(acac)(cod) → Rh(CH3)(cod) + CH3C(O)CHCO", "doubts": ["A cyclic diene can pass its hydrogens to the metal and on to another ligand, or lose them as H2, in several steps, which the total lacks."], "log10 of a ceiling on the calculated channels' forward rate per second at 200, 300 and 400 °C": {"ωB97M-V": [-12.1, -6.2, -2.0], "PBE0-D3(BJ)": [-12.2, -6.2, -2.1], "r²SCAN-D4": [-12.0, -6.1, -1.9], "ωB97M(2)": [-13.1, -7.0, -2.7], "CCSD(T)": [-12.6, -6.6, -2.4]}}, "O2": {"fastest_at_400_°C": "O2 → 2 O", "log10 of a ceiling on the calculated channels' forward rate per second at 200, 300 and 400 °C": {"ωB97M-V": [-48.3, -38.7, -32.0], "PBE0-D3(BJ)": [-49.1, -39.4, -32.5], "r²SCAN-D4": [-51.4, -41.2, -34.1], "ωB97M(2)": [-47.9, -38.4, -31.7], "CCSD(T)": [-45.8, -36.6, -30.2]}}, "NH3": {"fastest_at_400_°C": "NH3 → NH2 + H", "log10 of a ceiling on the calculated channels' forward rate per second at 200, 300 and 400 °C": {"ωB97M-V": [-38.2, -29.6, -23.6], "PBE0-D3(BJ)": [-36.8, -28.6, -22.7], "r²SCAN-D4": [-36.3, -28.1, -22.3], "ωB97M(2)": [-38.4, -29.8, -23.8], "CCSD(T)": [-37.9, -29.4, -23.5]}}}}, "simulated_growth": {"about": "Simulated every 25 °C. Growth is the metal's atoms a nm² in the last cycle, and counts from 0.15. It's unlimited, as in chemical vapour deposition, if it's over 30 or if a dose of the precursor by itself still deposits over a quarter as much after 200 to 1,900 s of it, on the shared steps, which lack any traps or routes that this cycle's add. That deposit may then still be changing, by tenfold or more. What one reactant deposits otherwise is named at about that share, and etching is a net loss of the metal. Such rates assume an endless supply of gas. Self-limited growth needn't be saturated, since the cycle may clear the residues that stop a reactant by itself. A window is where growth is self-limited, the metal's share of the deposit is within 9 at.% of the film's, the precursor doesn't go on depositing with its residues, and no foreign solid is named. One is named only if it's favoured at the end of every dose (in unlimited growth, of the precursor's), among the elements and the incomplete set of compounds, nearly all binary, that were calculated. The face also has to hold over one atom a nm² of each of its foreign elements, even if only in whole ligands, so a solid may be favoured within a window too. Of several, the one that gains most for each of its atoms is named, though another may be more stable. Wherever growth passed those tests as self-limited, up to five cycles were also run with the precursor's dose 100 times as long, and likewise with that of any co-reactant with Al or Zn. The precursor's part of a deposit is its metal, and that co-reactant's is all the rest. Unless that part was then under 4.5 atoms a nm², or under 7.5 times the usual growth, whole runs followed with the dose 10 and 100 times as long, and one that swings gives its mean. A rise from one length to the next is steep if each usual dose's length adds over 0.15 atoms a nm², and over a quarter of the usual growth. Growth doesn't count as self-limited where that part passes 45 atoms a nm² (80 for the precursor on a metal, with a co-reactant of Si or B, or with one of Al or Zn where the precursor alone deposits under 0.15) with or after a steep rise, even if it then levels off. Where the hundredfold dose gave under 45, but over 13.5 and over 22.5 times the usual growth, a dose 1,000 times as long was run too, which counts only if its own rise is steep. All those runs start from the clean face, which a longer dose can poison sooner, so a rise can be missed. The amounts are given up to 400 °C, and not for the further runs. All four functionals put every checked deposition from a halide, a carbonyl or RuO4 too far uphill, by about half of its enthalpy's mean size, so a lack of growth, or etching, may be false even where they agree.", "doubt": "The precursor's carbon has no sink in the model's main runs, so any that stays shuts the face, and limits the growth by assumption. A lack of deposition by the precursor alone, or a window's upper end, is therefore no sign that it's stable. In the other limit, if its carbon can also become graphite with no barrier, which may be too easy, the precursor alone first goes on depositing at 375 °C in rev-vdW-DF2. Only bare C atoms and chains become graphite, so any other fragments can jam the face, and delay that by over 100 K. RhO2 leaves as fast as its vapour pressure in the model allows at 350 to 400 °C in RPBE. That rate is an upper bound, and the pressure can be several powers of ten off, so any etching, onset or end of growth there is unsure. Up to 400 °C the film is etched as RhO2 in only some functionals (375 to 400 °C in RPBE), so that may be their error. At 375 °C that gas's vapour pressure is about 1e-17 Pa in rev-vdW-DF2, 1e-23 Pa in r²SCAN+rVV10, 1e-18 Pa in optB88-vdW and 1e-5 Pa in RPBE.", "rev-vdW-DF2": {"outcomes": {"50 to 125 °C": "no growth of Rh, with solid C favoured", "150 °C": "no growth of Rh, with solid RhO2 favoured", "175 to 650 °C": "self-limited growth"}, "°C": [100, 150, 200, 250, 300, 350, 400], "Rh in a cycle": [0, 0, 1.9, 1.8, 1.8, 1.8, 1.7], "Rh from the precursor alone, with no sink for its carbon": [0, 0, 0, 0, 0, 0, 0], "Rh from the precursor alone, if its residues can form solids, and its carbon graphite, with no barrier": [0, 0, 0, 0, 0, 0, 2.6], "earlier_cycles_that_did_grow_where_the_last_doesn't,_if_ten_or_more": {"150 °C": 17}, "C left in broken ligands by its first dose": [12, 18, 19, 18, 18, 18, 18], "at_150_°C_where_the_cycles_give_no_growth": {"left_on_each_nm2": {"O*": 14, "RhO(cod)*": 2.5}}}, "r²SCAN+rVV10": {"outcomes": {"50 to 150 °C": "no growth of Rh, with solid C favoured", "175 to 200 °C": "self-limited growth, with solid C favoured", "225 to 650 °C": "self-limited growth"}, "°C": [100, 150, 200, 250, 300, 350, 400], "Rh in a cycle": [0, 0, 0.96, 1.8, 1.8, 1.7, 1.8], "Rh from the precursor alone, with no sink for its carbon": [0, 0, 0, 0, 0, 0, 0], "Rh from the precursor alone, if its residues can form solids, and its carbon graphite, with no barrier": [0.0059, 0, 0, 0, 0, 0, 2.4], "C left in broken ligands by its first dose": [17, 18, 18, 18, 18, 18, 18], "at_150_°C_where_the_cycles_give_no_growth": {"left_on_each_nm2": {"O*": 14, "CCHC*": 2.0, "RhO(cod)*": 1.6}}}, "optB88-vdW": {"outcomes": {"50 to 100 °C": "no growth of Rh, with solid C favoured", "125 to 175 °C": "no growth of Rh, with solid RhO2 favoured", "200 to 650 °C": "self-limited growth"}, "°C": [100, 150, 200, 250, 300, 350, 400], "Rh in a cycle": [0, 0, 1.3, 1.9, 1.9, 1.9, 1.7], "Rh from the precursor alone, with no sink for its carbon": [0.018, 0, 0, 0, 0, 0, 0], "Rh from the precursor alone, if its residues can form solids, and its carbon graphite, with no barrier": [0.021, 0, 0, 0, 0, 0, 0], "C left in broken ligands by its first dose": [14, 17, 22, 21, 20, 20, 19], "at_175_°C_where_the_cycles_give_no_growth": {"left_on_each_nm2": {"O*": 14, "RhO(cod)*": 2.5}}}, "RPBE": {"outcomes": {"50 to 300 °C": "no growth of Rh, with solid RhO2 favoured", "325 to 350 °C": "no growth of Rh", "375 to 650 °C": "etching"}, "°C": [100, 150, 200, 250, 300, 350, 400], "Rh in a cycle": [0, 0, 0, 0, 0, -0.074, -1.5], "Rh from the precursor alone, with no sink for its carbon": [0, 0, 0, 0, 0, 0, 0], "Rh from the precursor alone, if its residues can form solids, and its carbon graphite, with no barrier": [0, 0, 0, 0, 0, 0, 0], "C left in broken ligands by its first dose": [0, 0, 0, 0, 0, 0, 0], "at_350_°C_where_the_cycles_give_no_growth": {"left_on_each_nm2": {"O*": 8.0}}}, "rev-vdW-DF2, if every adsorbate crowds every other": {"50 to 300 °C": "no growth of Rh, with solid C favoured", "325 °C": "self-limited growth, with solid C favoured", "350 to 650 °C": "self-limited growth"}}, "one_simulated_cycle": {"about": "Cycle 3 of rev-vdW-DF2's simulation at 300 °C, on each nm². Only the largest amounts are given.", "doses": [{"dose": "Rh(acac)(cod)", "gases_given_off_less_taken_up": {"H2(g)": 8.6, "CO2(g)": 4.3, "H2O(g)": 3.7, "Rh(acac)(cod)(g)": -1.8, "CO(g)": 0.68}, "left_after_its_purge": {"O*": 4.0, "CCHCHC*": 2.7, "CCHCHCHC*": 0.83, "CCHC*": 0.77, "CCHCHCHCCHCHC*": 0.13}}, {"dose": "O2", "gases_given_off_less_taken_up": {"O2(g)": -25, "CO2(g)": 18, "H2O(g)": 4.0, "H2(g)": 0.62}, "left_after_its_purge": {"O*": 14}}, {"dose": "NH3", "gases_given_off_less_taken_up": {"O2(g)": 0.11}, "left_after_its_purge": {"O*": 13}}]}, "simulated_window_up_to_400_°C": {"rev-vdW-DF2": "175 to 400 °C", "r²SCAN+rVV10": "225 to 400 °C", "optB88-vdW": "200 to 400 °C", "RPBE": "none", "agreement": "The functionals disagree on whether there is one.", "rev-vdW-DF2, if every adsorbate crowds every other": "350 to 400 °C", "rev-vdW-DF2, if the steps whose tops weren't found have no barrier": "175 to 400 °C", "what the precursor's own deposition leaves of each window if its carbon can also become graphite with no barrier": {"rev-vdW-DF2": "175 to 350 °C", "r²SCAN+rVV10": "225 to 375 °C", "optB88-vdW": "200 to 400 °C"}, "caveat": "Within rev-vdW-DF2's window, a long dose of the precursor by itself favours solid C. It might go on decomposing on that solid, which the model can't show, so a real window may end far lower.", "solids_within_a_cycle": "At 300 °C rev-vdW-DF2 favours solid C after Rh(acac)(cod), by 0.84 eV an atom; and RhO2 after O2, by 0.40 eV an atom; and RhO2 after NH3, by 0.39 eV an atom. The model keeps such atoms on top, for another dose to remove, so a real film may be less pure, or that solid.", "self-limited growth, without the window's other conditions": {"rev-vdW-DF2": "175 to 400 °C", "r²SCAN+rVV10": "175 to 400 °C", "optB88-vdW": "200 to 400 °C", "RPBE": "none"}}}